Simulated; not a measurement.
{"formula": "Gd3FeO6", "space_group": "Cmc2_1", "property": "spontaneous polarisation and its reversal", "method": {"name": "r²SCAN+U (U = 2.5 eV on Fe), by the Berry phase along a path from a relaxed non-polar structure, at 0 K", "program": "The DFT code, with our own scripts for that structure, the path, the branch and the barrier", "known_error": "The error of these figures isn't known, since our tests against measurement counted no such run."}, "notes": ["Of three far references that were found, DFT was given only the two that a learned potential, PET-OMat, chose after relaxing each itself. No value here is the potential's.", "References were sought only in the crystal's primitive cell. An antipolar order that needs a larger cell wasn't tried, and could lie far lower, even below the crystal.", "The search can miss a real ferroelectric, as in our tests it did NaNO₂, which reverses by turning its groups.", "The remaining notes are on the crystal's structure and ground state.", "In our tests on oxides, the gap in r²SCAN with a U missed measured ones by 0.5 eV on average, and was about as often too wide as too narrow.", "r²SCAN+U can choose the wrong magnetic order, or give one to a crystal that really has none."], "caution": "Some of these results are doubtful; see the notes after them.", "values": {"spontaneous_polarisation_μC_per_cm2": null, "switching_barrier_upper_bound_meV_per_atom": null, "polar_well_depth_upper_bound_meV_per_atom": null, "ideal_switching_field_upper_bound_MV_per_cm": null}, "structure": {"cell": {"a": 8.974, "b": 11.26, "c": 5.505}, "sites": [["Gd", "4a", 0, 0.1031, 0], ["Gd", "8b", 0.1927, 0.3943, 0.0451], ["Fe", "4a", 0, 0.3081, 0.5762], ["O", "4a", 0, 0.284, 0.2372], ["O", "4a", 0, 0.4605, 0.7251], ["O", "8b", 0.1571, 0.2372, 0.7536], ["O", "8b", 0.1603, 0.0152, 0.2734]], "relaxed_in": "r²SCAN+U (U = 2.5 eV on Fe)", "starting_structure": "a calculated one from the Materials Project"}, "ground_state": {"method": "r²SCAN+U", "program": "dft", "energy_above_hull_meV_per_atom": 9, "magnetic_order": "ferrimagnetic", "kind_of_order_is_decided_in_this_method": false}, "notes_on_the_results": {"notes": ["Those differ slightly, which adds to the error of any difference between the runs, and can by itself fail a check.", "This run failed a check, so its figures are only in these notes, as calculated, and aren't given as values. The route that was found is so long and so high that it says little of the crystal's own polarisation.", "The polarisation came out as 109 μC/cm², along −c. The polarisation is the change from the reference, a non-polar structure halfway to the reversed crystal, on the one branch that the Berry phase follows over 18 points of a path from there to the crystal, which are interpolated and not relaxed. It is the charge that this route carries, and one that moves other atoms, or turns whole molecules, can give another size or the opposite sign.", "Relaxed with its symmetry held, the reference has space group Cmcm, and came out 519 meV per atom above the crystal.", "With its own axes and origin, it has a = 9.924 Å, b = 11.352 Å and c = 5.747 Å, with Gd at 4a (0, 0, 0), Gd at 8g (0.1795, 0.3111, 0.25), Fe at 4c (0, 0.5974, 0.25), O at 4c (0, 0.1728, 0.25), O at 4c (0, 0.4335, 0.25), O at 8g (0.1559, 0.9283, 0.25) and O at 8g (0.1621, 0.67, 0.25).", "From the reference to the crystal, the crystal's sites move along the polarisation by Gd1 +0.01, Gd2 +1.14, Fe +0.97, O1 +0.09, O2 +0.15, O3 0.00 and O4 −0.11 Å, measured from the mean of the O atoms. The largest shift in any direction is 1.48 Å, of Gd.", "Barrier to reversal: 519 meV per atom, since the reference is the top of the path. Another route could be easier.", "Ideal switching field: 191 MV/cm, from the path's steepest slope of the energy against the polarisation, with the whole crystal turning over at once. That is 3.5 times the path's mean slope, against 1.5 in a simple double well. Much of it may therefore arise because the points between the ends aren't relaxed. Real crystals switch at far lower fields, by moving the walls between domains, if they don't break down first.", "The path has a gap at every point that was calculated, and the reference's is 0.46 eV.", "Another reference, in space group P-1, lies 265 meV per atom above the crystal. It gives no polarisation, since a point on the way to it came out with no gap, or one under 0.15 eV, which in a magnet may be a failing of the calculation.", "The lowest reference did relax, but we give no depth for the polar well where a calculation on its route failed or is in doubt.", "The search found only far references, which take a large shear, or a shift of over 1.2 Å for some atom or 0.56 Å as a root mean square. A real crystal may well not switch by so long a route.", "A path with a barrier of over 300 meV per atom doesn't show that a field could reverse the crystal.", "The remaining notes are on the crystal's structure and ground state.", "The magnetic order is undecided, since the lowest states are too close to rank with confidence.", "The gap depends on the order: in r²SCAN+U and on the same k-points, another state, with opposed spins and no net moment, has a gap that is 0.09 eV wider."]}, "run_times": {"this_property": ["The learned potential PET-OMat, screening of polarisation-switching paths (20 atoms, 3 paths): 23 s on 4 vCPUs (AMD EPYC).", "r²SCAN+U relaxation, 4 runs (20 atoms, spin-polarised): from 19 s (54 k-points, 2 steps) to 76 s (36 k-points, 15 steps) on 16 vCPUs (AMD EPYC), summing to 3.0 min.", "r²SCAN+U single point, 2 runs (20 atoms, spin-polarised): 24 s (120 k-points) and 43 s (144 k-points) on 16 vCPUs (AMD EPYC).", "r²SCAN+U single point with band energies, 6 runs (20 atoms, spin-polarised): from 28 s (120 k-points, bands at 15 k-points) to 72 s (144 k-points, bands at 237 k-points) on 16 vCPUs (AMD EPYC), summing to 4.8 min.", "r²SCAN+U single point with Berry-phase polarisation, 6 runs (20 atoms, 80 k-points, spin-polarised): 1.8 to 3.1 min each on 16 vCPUs (AMD EPYC), summing to 16 min.", "r²SCAN+U single point with Berry-phase polarisation, 24 runs (20 atoms, 80 k-points, spin-polarised): 19 to 54 s each on 16 vCPUs, summing to 12 min.", "Together these used 9.8 vCPU-hours."]}}